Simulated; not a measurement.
{"formula": "Mg8Pd2In3", "space_group": "Cmmm", "property": "orbital make-up of the electronic states", "method": {"name": "r²SCAN, with Löwdin's projections of the states", "program": "our DFT code", "known_error": "In our tests on 61 crystals, our DFT code and VASP agreed within 0.05 eV on a centre and 1 point on a share nine times in ten, but another choice of orbitals often changes a share by 10 to 60% of itself, and typically moves a centre by 0.1 eV, or by 0.3 for an early metal's d and 0.7 for a metal's p."}, "notes": ["Our DFT code projects the states on free atoms' orbitals, made orthogonal by Löwdin's method, and our own script averages over energy, so counts and shares are approximate.", "A shell's centre is the mean energy of the middle 80% of its filled states, over all its element's atoms, and its marks are the means around their 10% and 90% points. Its count includes its share of the bonds, so a formally empty shell has one too.", "Energies are from the Fermi level, and states are counted down to −12 eV, or −17 for In 5s and In 5p. A shell may have gaps between its marks, so its centre is a mean and needn't be a level. Weight in a distant band can pull a mark far out, and the centre too.", "Densities of states are of both spins, and are converged to about 5%, except beside narrow peaks and in dips. Those at the Fermi level are averaged over about 0.1 eV, so beside a steep edge they take in its tail.", "These states are calculated without spin–orbit coupling, which would split In 5p."], "caution": "Some of these results are doubtful; see the notes after them.", "structure": {"cell": {"a": 8.528, "b": 14.157, "c": 4.74}, "sites": [["Mg", "4i", 0, 0.1786, 0], ["Mg", "4i", 0, 0.3781, 0], ["Mg", "8q", 0.2166, 0.1405, 0.5], ["Pd", "4j", 0, 0.2811, 0.5], ["In", "2c", 0.5, 0, 0.5], ["In", "4g", 0.1893, 0, 0]], "relaxed_in": "r²SCAN", "starting_structure": "a calculated one from the Alexandria database"}, "values": {"filled_shells": {"Pd 4d": {"electrons_per_atom": 9.7, "centre_eV": -3.37, "lower_mark_eV": -3.9, "upper_mark_eV": -2.6}, "In 5s": {"electrons_per_atom": 1.6, "centre_eV": -5.39, "lower_mark_eV": -7.9, "upper_mark_eV": -1.7}, "In 5p": {"electrons_per_atom": 3.1, "centre_eV": -2.43, "lower_mark_eV": -5.8, "upper_mark_eV": -0.4}}, "states_at_the_fermi_level_per_eV_per_atom": 0.34, "mean_states_per_eV_per_atom_in_ranges_from_the_fermi_level": {"−1.5 to 0 eV": 0.39, "−0.3 to 0 eV": 0.39, "0 to 0.3 eV": 0.31, "0 to 1.5 eV": 0.33}, "shares_at_the_fermi_level_percent": {"In 5p": 43, "In 5s": 6, "Pd 4d": 3, "the rest": 48}, "states_at_the_fermi_level_per_eV_per_atom_of_its_element": {"Pd 4d": 0.074, "In 5s": 0.086, "In 5p": 0.63}}, "ground_state": {"method": "r²SCAN", "program": "our DFT code", "energy_above_hull_meV_per_atom": 71, "magnetic_order": "none"}, "notes_on_the_results": {"notes": ["Within 1.5 eV of the Fermi level the density of states, per eV and atom and averaged over about 0.1 eV, is highest (0.44) at −0.95 eV. Within 1.5 eV of the Fermi level it is lowest (0.29) at +0.35 eV.", "The rest of the states lies in shells that aren't named, such as most elements' outer s, or in no orbital, as between the atoms. At the Fermi level it is so large that the named shells are a poor description. Most metals' empty p shells aren't projected on, so their neighbours' counts and shares take in part of that weight."]}, "run_times": {"this_property": ["Our DFT code, r²SCAN single point with density of states (13 atoms, 200 k-points, 1,134-point k-mesh for the density of states): 65 s on 16 vCPUs (Intel Xeon)."]}}